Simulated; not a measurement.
{"formula": "RhSi2O(PO4)3", "space_group": "P321", "property": "dielectric response", "method": {"name": "r²SCAN perturbation theory, at 0 K", "program": "dft", "known_error": "In our tests against measurements, in r²SCAN, electronic permittivities under 5, in transition metals' compounds, were typically 10% off (4 crystals), and static ones under 20 were 4% off (85, mostly measured at room temperature)."}, "notes": ["The indices and the reflectance, at normal incidence, hold well below the gap and above the vibrations, and the polarisability is by Clausius and Mossotti's relation. A single permittivity is a mean over directions, and the single index and the reflectance follow from the mean electronic permittivity. The principal indices are listed lowest first, and the birefringence is their spread.", "Tensors have x along a and y in the plane of a and b, and a Born tensor is that of the atom at its site's listed position, with a row for each direction of the field. An element's sites are numbered in the structure's order.", "The listed frequencies are harmonic, at Γ and transverse, with each degenerate set given once. Stability away from Γ wasn't calculated.", "The static permittivity is for a cell that keeps its shape, so it leaves out any part from a piezoelectric strain.", "The remaining notes are on the crystal's structure and ground state.", "In our tests on compounds of Rh, Ir, Pd, Pt or Au with oxygen or a halogen, the gap in r²SCAN was typically 30 to 50% narrower than HSE06's, which may itself be too wide."], "values": {"static_permittivity": 4.83, "electronic_permittivity": 2.72, "ionic_permittivity": 2.12, "refractive_index": 1.65, "principal_refractive_indices": [1.634, 1.634, 1.675], "birefringence": 0.041, "reflectance_below_the_gap": 0.06, "electronic_polarisability_Å3_per_formula_unit": 21.7, "static_permittivity_tensor": [[4.91, 0, 0], [0, 4.91, 0], [0, 0, 4.67]], "electronic_permittivity_tensor": [[2.67, 0, 0], [0, 2.67, 0], [0, 0, 2.81]], "born_charges_e": [{"site": "Rh", "mean": 2.65, "tensor": [[2.31, 0.08, 0], [-0.08, 2.31, 0], [0, 0, 3.33]]}, {"site": "Si1", "mean": 3.93, "tensor": [[4.08, -0.56, 0], [0.56, 4.08, 0], [0, 0, 3.63]]}, {"site": "Si2", "mean": 3.68, "tensor": [[3.98, 0.38, 0], [-0.38, 3.98, 0], [0, 0, 3.07]]}, {"site": "P1", "mean": 4.09, "tensor": [[4.64, 0, 0], [0, 3.38, -0.93], [0, 0.69, 4.25]]}, {"site": "P2", "mean": 3.82, "tensor": [[4.32, 0, 0], [0, 3.36, -0.6], [0, 1.59, 3.77]]}, {"site": "O1", "mean": -1.8, "tensor": [[-1.22, 0, 0], [0, -1.22, 0], [0, 0, -2.96]]}, {"site": "O2", "mean": -1.49, "tensor": [[-1.02, 0.56, -0.54], [0.25, -1.54, 0.8], [-0.05, 1.03, -1.92]]}, {"site": "O3", "mean": -1.5, "tensor": [[-1.1, 0.31, 0.39], [0.64, -1.45, -0.86], [0.82, -0.61, -1.94]]}, {"site": "O4", "mean": -1.98, "tensor": [[-1.25, -0.49, -0.32], [-0.82, -3.28, -1.02], [-0.22, -0.79, -1.4]]}, {"site": "O5", "mean": -1.81, "tensor": [[-3.13, 0.38, -0.14], [0.6, -1.19, 0.08], [0.18, 0.17, -1.11]]}], "infrared_active_frequencies_cm-1": [67, 83, 98, 113, 139, 161, 179, 180, 181, 202, 211, 226, 251, 252, 263, 275, 285, 306, 316, 331, 338, 342, 364, 381, 410, 415, 434, 449, 457, 473, 508, 540, 555, 593, 595, 629, 643, 684, 694, 743, 775, 819, 822, 1002, 1042, 1072, 1082, 1100, 1112, 1128, 1140, 1185, 1188, 1201, 1249, 1275], "permittivity_that_each_adds": [0.0, 0.0, 0.0, 0.0, 0.01, 0.02, 0.0, 0.0, 0.0, 0.0, 0.0, 0.0, 0.02, 0.0, 0.05, 0.06, 0.0, 0.06, 0.0, 0.01, 0.02, 0.07, 0.02, 0.0, 0.14, 0.13, 0.0, 0.06, 0.08, 0.32, 0.02, 0.07, 0.05, 0.03, 0.0, 0.0, 0.03, 0.01, 0.0, 0.0, 0.0, 0.0, 0.01, 0.11, 0.26, 0.0, 0.11, 0.02, 0.01, 0.2, 0.02, 0.02, 0.0, 0.04, 0.0, 0.0], "other_optical_frequencies_cm-1": [146, 205, 226, 262, 304, 349, 398, 466, 507, 526, 563, 625, 774, 1053, 1095, 1143, 1220, 1265], "highest_polar_longitudinal_frequency_cm-1": 1289}, "structure": {"cell": {"a": 8.124, "c": 8.752}, "sites": [["Rh", "2c", 0, 0, 0.2455], ["Si", "2d", "1/3", "2/3", 0.1343], ["Si", "2d", "1/3", "2/3", 0.4991], ["P", "3e", 0.2871, 0, 0], ["P", "3f", 0.7193, 0, 0.5], ["O", "2d", "1/3", "2/3", 0.3171], ["O", "6g", 0.0986, 0.8601, 0.3734], ["O", "6g", 0.1029, 0.2438, 0.8775], ["O", "6g", 0.1462, 0.4818, 0.0726], ["O", "6g", 0.153, 0.6755, 0.5693]], "relaxed_in": "r²SCAN", "starting_structure": "a calculated one from the Materials Project"}, "ground_state": {"method": "r²SCAN", "program": "dft", "energy_above_hull_meV_per_atom": 6, "magnetic_order": "none"}, "notes_on_the_results": {"notes": ["Of the 2.12 that the ions add to the mean permittivity, 0.32 comes from the vibration at 473 cm⁻¹ (kinetic energy 71% O, 16% Si and 12% P), 0.26 from that at 1042 cm⁻¹ (69% O and 30% P) and 0.20 from that at 1128 cm⁻¹ (59% O and 41% P). The lowest vibration that adds 0.1 or more is at 410 cm⁻¹ (55% O, 28% Si and 12% P), and adds 0.14. The polar vibrations' mean frequency, weighted by what each adds and taken over inverse squares, is 498 cm⁻¹. That leaves out those under 263 cm⁻¹, which together add only 0.06.", "The lowest optical vibration's kinetic energy is 86% O, and the highest one's 67% O and 30% P."]}, "run_times": {"this_property": ["r²SCAN DFPT Γ-point phonons, permittivity and Born charges with their ground state (38 atoms, 36 k-points, further k-points of its own for the field's response): 5.1 min on 16 vCPUs (Intel Xeon)."]}}